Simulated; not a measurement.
{"property": "hyperfine couplings of a paramagnetic defect, as ESR and ENDOR would see them", "host": "wurtzite AlN", "formula": "AlN", "defect": "Be on a site of Al next to Zr on a site of Al", "symbol": "Be_Al–Zr_Al", "charge": 1, "spin_S": "1/2", "method": "Every coupling is calculated by DFT, and not measured, in the plane-wave PAW program VASP 6.6.1 (a patched build), with the tensors as in Szász, Hornos, Marsman and Gali (Phys. Rev. B 88, 075202). Each is under its method's name: the screened hybrid HSE06; DD-PBE0, an unscreened hybrid with a share of 1/ε∞ = 0.236 of exact exchange (with ε∞ from r²SCAN in our DFT code); the meta-GGA r²SCAN; or the GGA PBEsol. With less exact exchange a trapped carrier tends to spread further. The cell has 160 sites, on r²SCAN's lattice from our DFT code, with the Γ point alone, a cutoff of 400 eV and the PAW files Al_GW, Be_sv, N and Zr_sv_GW. The starting structure and the spin came from an earlier search over sites, shapes and spins, in r²SCAN and HSE06 in our DFT code. HSE06 relaxed it at that spin, aiming at forces under 0.05 eV/Å. Each method was then made self-consistent at that one structure and spin, from HSE06's orbitals. To show the one k-point's error, which is probably smaller in the hybrids, PBEsol was also run on a 2×2×2 Monkhorst–Pack mesh. The contact term includes VASP's perturbative term for the core's polarisation at N, which VASP finds with a GGA's potential in every method. It leaves out the frozen core's polarisation at Al and Zr. The calculation is scalar-relativistic, with no spin–orbit coupling, and so has no g shift and no orbital term. It has no vibrations either. Nuclear spins, moments and abundances are from EasySpin's table, after Stone (IAEA INDC(NDS)-0658 and 0650).", "lab_check": "For nuclei other than transition-metal guests' own, the method passed its check against 73 measured couplings of 45 centres: HSE06's median error in a coupling's size was 7%, with 65 within 30%. DD-PBE0's was 7%, r²SCAN's 10% and PBEsol's 19%. HSE06's median error in 16 measured quadrupole couplings' sizes was 8%, and 58 of 71 centres had the point group of their source's model. Signs weren't checked, and many of the measured values were read from abstracts or from others' tables. Another 8 measured centres have no finished calculation.", "known_error": "In tests in HSE06 on a few centres, the largest coupling of the atom with the most spin changed by up to 7% in a cell twice as large (5 centres, in SiC, AlN, Si₃N₄ and HfO₂), by up to 3% with a higher cutoff and finer grids (9 centres), and by under 1% when relaxed further (10). In the first two of those tests, weaker couplings changed by up to 11% and 6%. All of those were at the Γ point. For five more centres in smaller cells of InGaZnO₄, In₂O₃ and ZnO, three of them at a mean-value point, the higher cutoff and finer grids changed none by over 4%. In narrower gaps the spin reaches further, and the errors are larger: for Se⁺ in Si, in PBEsol, 512 sites on a mesh changed the nearest Si's coupling by about 20%, and a weaker one by over a factor of two. Each PAW file was tested on a few small radicals or free ions, against all-electron X2C in PySCF in the same functional, with the coupling's operator by our own code. Each isotope below has VASP's error in a for the worst test with s-like spin, and for the worst with pure p or d spin, whose a comes from polarisation alone, where there was such a test. Those errors are percentages of the all-electron HSE06 value, and a positive one lies on the side away from zero. With p or d spin, much of r²SCAN's and PBEsol's difference from HSE06 in a is this error in the core's treatment, so b and the atoms' spins compare the functionals more fairly. The field gradients weren't tested in that way. Quadrupole couplings of B, Zn, Ga, Ge and In may be somewhat off. Searching 61 defects again, with three times the random moves, found a lower state at 7 of their 183 stable charges (4%).", "definitions": "Couplings are for H = S·A·I, with the state's whole spin S, and include the sign of the isotope's magnetic moment. The isotropic part a is the contact term. The axial part b is half of the dipolar principal value of largest size, so an axial tensor has a + 2b along its axis and a − b across it. At g = 2, 28.0 MHz splits a line by 1 mT. Vzz is the electric field gradient's principal value of largest size, and η is |Vxx − Vyy|/|Vzz|. In the methods other than HSE06, b and Vzz are from the principal values whose axes lie nearest to HSE06's. An atom's spin is the net spin, in electrons, of all the space that is nearer to it than to any other atom, so a vacancy's is shared among its neighbours. The parts by angular momentum are those within its PAW sphere, which misses much of a diffuse orbital and can take in some of a neighbour's. Places are in Å from the defect's middle. They and the axes are in the Cartesian frame of the primitive cell below. A small v is a vacancy.", "notes": ["The quadrupole coupling of Al may be somewhat too small, through its PAW file.", "The quadrupole coupling of Be may be somewhat too large, through its PAW file.", "In r²SCAN the a of Be is a little rough. ", "A small a of Zr is rough, and wasn't used in finding the point group. The couplings were calculated with VASP's fine grid doubled. "], "structure_in_HSE06": {"in_words": "One Be lies 0.46 Å from a 4-fold site of Al, with 3 N at 1.68 to 1.72 Å. One Zr lies on a 4-fold site of Al, with 5 N at 2.02 to 2.90 Å. Those two atoms are 3.15 Å apart.", "atoms_as_element_x_y_z_spin": ["Be -1.56 0.00 -0.18 0.01", "Zr 1.56 0.00 0.18 0.00", "N -3.00 -0.86 -0.32 0.02", "N -0.14 -0.94 -0.37 0.02", "N -1.48 1.71 -0.31 0.02", "N 1.62 1.96 -0.37 0.00", "N 3.29 -0.96 -0.36 0.00", "N 1.62 0.00 2.25 0.00", "N -1.48 0.00 2.43 0.77"]}, "spin_on_all_atoms_by_element": {"HSE06": {"Al": 0.01, "Be": 0.01, "N": 0.99, "Zr": 0.0}, "DD-PBE0": {"Al": 0.01, "Be": 0.01, "N": 0.99, "Zr": 0.0}, "r²SCAN": {"Al": 0.0, "Be": 0.0, "N": 0.99, "Zr": 0.0}, "PBEsol": {"Al": 0.02, "Be": 0.01, "N": 0.97, "Zr": 0.0}, "PBEsol on the mesh": {"Al": 0.02, "Be": 0.01, "N": 0.97, "Zr": 0.0}}, "isotopes": {"⁹Be": {"I": "3/2", "γ/2π_MHz/T": -5.983, "Q_barn": 0.0529, "natural_abundance_percent": 100.0, "tests_on_radicals": {"with s-like spin": {"all_electron_a_in_HSE06_MHz": -180, "VASP's_error_percent": {"HSE06": 0, "r²SCAN": -8, "PBEsol": 1}}, "VASP's_error_in_b_in_HSE06_percent": -4}}, "⁹¹Zr": {"I": "5/2", "γ/2π_MHz/T": -3.975, "Q_barn": -0.176, "natural_abundance_percent": 11.22, "tests_on_radicals": {"with pure d spin": {"all_electron_a_in_HSE06_MHz": 241, "VASP's_error_percent": {"HSE06": 16, "r²SCAN": 58}}, "with s-like spin": {"all_electron_a_in_HSE06_MHz": -255, "VASP's_error_percent": {"HSE06": -12, "r²SCAN": -9, "PBEsol": -10}}, "VASP's_error_in_b_in_HSE06_percent": 0}}, "¹⁴N": {"I": "1", "γ/2π_MHz/T": 3.078, "Q_barn": 0.02044, "natural_abundance_percent": 99.632, "tests_on_radicals": {"with s-like spin": {"all_electron_a_in_HSE06_MHz": 127, "VASP's_error_percent": {"HSE06": 2, "r²SCAN": 13, "PBEsol": 5}}, "with pure p spin": {"all_electron_a_in_HSE06_MHz": 26.2, "VASP's_error_percent": {"HSE06": 6, "r²SCAN": 67, "PBEsol": 22}}, "VASP's_error_in_b_in_HSE06_percent": 3}}, "²⁷Al": {"I": "5/2", "γ/2π_MHz/T": 11.103, "Q_barn": 0.1466, "natural_abundance_percent": 100.0, "tests_on_radicals": {"with s-like spin": {"all_electron_a_in_HSE06_MHz": 640, "VASP's_error_percent": {"HSE06": -1, "r²SCAN": -5, "PBEsol": 0}}, "with pure p spin": {"all_electron_a_in_HSE06_MHz": -118, "VASP's_error_percent": {"HSE06": 4, "r²SCAN": 11, "PBEsol": -4}}, "VASP's_error_in_b_in_HSE06_percent": 0}}}, "about_the_shells": "No symmetry was imposed on the runs. The approximate point group has those of the crystal's operations that keep the nearby atoms within 0.07 Å (0.2 Å in a flexible network, if its bonds match), and the main spins and their couplings within 15%, in HSE06 or on a mesh if one was run. Spins and tensors are averaged over it, since the supercell and its k-point often have less symmetry than the defect. Where they split like nuclei by more than that, the group found is too low. A shell is the nuclei of one element that lie about as far from the defect's middle and whose principal values match within about 5% of the largest, by symmetry or by chance. Its values are their mean, and its place, neighbours and axis are those of one of them. Only the defect's own atoms, those with the most spin and the most strongly coupled are given, and none that lies nearly as close to the defect's image in the next cell. The values are for one frozen structure, whose spin can be gathered on fewer atoms than ESR finds. A real centre that hops or tunnels between like distortions shows their average, and one on another of the host's sites may differ.", "approximate_point_group": "C1", "shells": [{"nucleus": "⁹Be", "count": 1, "role": "the defect's own", "place_Å": "-1.56 0.00 -0.18", "from_the_nearest_atom_with_the_most_spin_Å": 2.61, "neighbours": "3 N at 1.68 to 1.72 Å", "spin_on_each_atom": {"HSE06": 0.007, "DD-PBE0": 0.007, "r²SCAN": 0.004, "PBEsol": 0.007, "PBEsol on the mesh": 0.008}, "spin_in_its_sphere_in_HSE06": {"s": -0.001, "p": -0.002}, "isotropic_a_MHz": {"HSE06": 1.11, "DD-PBE0": 1.07, "r²SCAN": 1.44, "PBEsol": -0.79, "PBEsol on the mesh": -0.71}, "axial_b_MHz": {"HSE06": -0.57, "DD-PBE0": -0.56, "r²SCAN": -0.49, "PBEsol": -0.4, "PBEsol on the mesh": -0.41}, "principal_values_in_HSE06_MHz": [1.71, 1.65, -0.03], "axis_of_b_in_HSE06": "0.07 -0.02 1.00", "quadrupole_coupling_eQVzz/h_MHz": {"HSE06": 2.02, "DD-PBE0": 2.01, "r²SCAN": 1.94, "PBEsol": 1.89, "PBEsol on the mesh": 1.89}, "η_in_HSE06": 0.24}, {"nucleus": "⁹¹Zr", "count": 1, "role": "the defect's own", "place_Å": "1.56 0.00 0.18", "from_the_nearest_atom_with_the_most_spin_Å": 3.79, "neighbours": "5 N at 2.02 to 2.90 Å", "spin_on_each_atom": {"HSE06": -0.001, "DD-PBE0": -0.001, "r²SCAN": -0.001, "PBEsol": 0.0, "PBEsol on the mesh": 0.0}, "spin_in_its_sphere_in_HSE06": {"d": -0.001}, "isotropic_a_MHz": {"HSE06": 0.3, "DD-PBE0": 0.27, "r²SCAN": 0.31, "PBEsol": 0.67, "PBEsol on the mesh": 0.22}, "axial_b_MHz": {"HSE06": -0.2, "DD-PBE0": -0.21, "r²SCAN": -0.24, "PBEsol": -0.35, "PBEsol on the mesh": -0.32}, "principal_values_in_HSE06_MHz": [0.54, 0.46, -0.11], "axis_of_b_in_HSE06": "-0.66 -0.21 0.72", "quadrupole_coupling_eQVzz/h_MHz": {"HSE06": 17.0, "DD-PBE0": 17.0, "r²SCAN": 16.6, "PBEsol": 16.7, "PBEsol on the mesh": 16.6}, "η_in_HSE06": 0.96}, {"nucleus": "¹⁴N", "count": 1, "role": "the one with the most spin in HSE06", "place_Å": "-1.48 0.00 2.43", "neighbours": "3 Al at 1.88 to 1.89 Å", "spin_on_each_atom": {"HSE06": 0.771, "DD-PBE0": 0.768, "r²SCAN": 0.732, "PBEsol": 0.611, "PBEsol on the mesh": 0.622}, "spin_in_its_sphere_in_HSE06": {"s": 0.018, "p": 0.491}, "isotropic_a_MHz": {"HSE06": 22.5, "DD-PBE0": 22.0, "r²SCAN": 43.3, "PBEsol": 15.3, "PBEsol on the mesh": 15.8}, "core's_part_of_a_in_HSE06_MHz": -35.3, "axial_b_MHz": {"HSE06": 35.5, "DD-PBE0": 35.5, "r²SCAN": 34.4, "PBEsol": 28.0, "PBEsol on the mesh": 28.6}, "principal_values_in_HSE06_MHz": [93.6, -13.0, -13.0], "axis_of_b_in_HSE06": "-0.02 0.01 1.00", "quadrupole_coupling_eQVzz/h_MHz": {"HSE06": 5.7, "DD-PBE0": 5.69, "r²SCAN": 5.41, "PBEsol": 4.52, "PBEsol on the mesh": 4.59}, "η_in_HSE06": 0.01}, {"nucleus": "²⁷Al", "count": 1, "place_Å": "0.09 -0.95 2.83", "from_the_nearest_atom_with_the_most_spin_Å": 1.88, "neighbours": "4 N at 1.87 to 1.89 Å", "spin_on_each_atom": {"HSE06": -0.001, "DD-PBE0": -0.001, "r²SCAN": -0.003, "PBEsol": 0.001, "PBEsol on the mesh": 0.001}, "spin_in_its_sphere_in_HSE06": {"s": -0.003, "p": -0.005, "d": 0.004}, "isotropic_a_MHz": {"HSE06": -27.9, "DD-PBE0": -27.7, "r²SCAN": -27.9, "PBEsol": -21.4, "PBEsol on the mesh": -22.0}, "axial_b_MHz": {"HSE06": 1.14, "DD-PBE0": 1.14, "r²SCAN": 0.87, "PBEsol": 0.89, "PBEsol on the mesh": 0.93}, "principal_values_in_HSE06_MHz": [-29.4, -28.7, -25.6], "axis_of_b_in_HSE06": "0.88 -0.47 0.01", "quadrupole_coupling_eQVzz/h_MHz": {"HSE06": -3.58, "DD-PBE0": -3.58, "r²SCAN": -3.35, "PBEsol": -3.26, "PBEsol on the mesh": -3.28}, "η_in_HSE06": 0.39}, {"nucleus": "²⁷Al", "count": 1, "place_Å": "-1.49 1.86 2.78", "from_the_nearest_atom_with_the_most_spin_Å": 1.89, "neighbours": "4 N at 1.87 to 1.90 Å", "spin_on_each_atom": {"HSE06": -0.002, "DD-PBE0": -0.002, "r²SCAN": -0.004, "PBEsol": 0.0, "PBEsol on the mesh": 0.0}, "spin_in_its_sphere_in_HSE06": {"s": -0.003, "p": -0.005, "d": 0.004}, "isotropic_a_MHz": {"HSE06": -27.8, "DD-PBE0": -27.6, "r²SCAN": -27.7, "PBEsol": -21.9, "PBEsol on the mesh": -21.9}, "axial_b_MHz": {"HSE06": 1.08, "DD-PBE0": 1.08, "r²SCAN": 0.79, "PBEsol": 0.76, "PBEsol on the mesh": 0.82}, "principal_values_in_HSE06_MHz": [-29.3, -28.5, -25.7], "axis_of_b_in_HSE06": "0.01 1.00 0.04", "quadrupole_coupling_eQVzz/h_MHz": {"HSE06": 4.83, "DD-PBE0": 4.83, "r²SCAN": 4.6, "PBEsol": 4.53, "PBEsol on the mesh": 4.54}, "η_in_HSE06": 0.33}, {"nucleus": "²⁷Al", "count": 1, "place_Å": "-3.09 -0.92 2.77", "from_the_nearest_atom_with_the_most_spin_Å": 1.89, "neighbours": "4 N at 1.87 to 1.90 Å", "spin_on_each_atom": {"HSE06": -0.002, "DD-PBE0": -0.002, "r²SCAN": -0.003, "PBEsol": 0.0, "PBEsol on the mesh": 0.0}, "spin_in_its_sphere_in_HSE06": {"s": -0.003, "p": -0.005, "d": 0.004}, "isotropic_a_MHz": {"HSE06": -27.4, "DD-PBE0": -27.2, "r²SCAN": -27.2, "PBEsol": -21.2, "PBEsol on the mesh": -21.7}, "axial_b_MHz": {"HSE06": 1.06, "DD-PBE0": 1.06, "r²SCAN": 0.78, "PBEsol": 0.76, "PBEsol on the mesh": 0.8}, "principal_values_in_HSE06_MHz": [-28.8, -28.1, -25.3], "axis_of_b_in_HSE06": "0.87 0.49 -0.03", "quadrupole_coupling_eQVzz/h_MHz": {"HSE06": 5.13, "DD-PBE0": 5.13, "r²SCAN": 4.89, "PBEsol": 4.84, "PBEsol on the mesh": 4.82}, "η_in_HSE06": 0.28}, {"nucleus": "¹⁴N", "count": 1, "place_Å": "-3.04 -0.89 4.67", "from_the_nearest_atom_with_the_most_spin_Å": 2.87, "neighbours": "4 Al at 1.89 to 1.90 Å", "spin_on_each_atom": {"HSE06": 0.045, "DD-PBE0": 0.045, "r²SCAN": 0.051, "PBEsol": 0.06, "PBEsol on the mesh": 0.06}, "spin_in_its_sphere_in_HSE06": {"s": 0.002, "p": 0.033}, "isotropic_a_MHz": {"HSE06": 3.82, "DD-PBE0": 3.75, "r²SCAN": 4.79, "PBEsol": 2.62, "PBEsol on the mesh": 2.49}, "core's_part_of_a_in_HSE06_MHz": -2.45, "axial_b_MHz": {"HSE06": 2.62, "DD-PBE0": 2.64, "r²SCAN": 2.93, "PBEsol": 3.18, "PBEsol on the mesh": 3.19}, "principal_values_in_HSE06_MHz": [9.05, 1.22, 1.18], "axis_of_b_in_HSE06": "-0.51 -0.30 0.81", "quadrupole_coupling_eQVzz/h_MHz": {"HSE06": 0.18, "DD-PBE0": 0.18, "r²SCAN": 0.22, "PBEsol": 0.3, "PBEsol on the mesh": 0.28}, "η_in_HSE06": 0.57}, {"nucleus": "¹⁴N", "count": 1, "place_Å": "-1.48 1.80 4.67", "from_the_nearest_atom_with_the_most_spin_Å": 2.88, "neighbours": "4 Al at 1.89 to 1.90 Å", "spin_on_each_atom": {"HSE06": 0.045, "DD-PBE0": 0.046, "r²SCAN": 0.052, "PBEsol": 0.061, "PBEsol on the mesh": 0.06}, "spin_in_its_sphere_in_HSE06": {"s": 0.002, "p": 0.034}, "isotropic_a_MHz": {"HSE06": 3.76, "DD-PBE0": 3.69, "r²SCAN": 4.78, "PBEsol": 2.6, "PBEsol on the mesh": 2.43}, "core's_part_of_a_in_HSE06_MHz": -2.47, "axial_b_MHz": {"HSE06": 2.64, "DD-PBE0": 2.65, "r²SCAN": 2.98, "PBEsol": 3.26, "PBEsol on the mesh": 3.18}, "principal_values_in_HSE06_MHz": [9.04, 1.15, 1.1], "axis_of_b_in_HSE06": "-0.01 0.59 0.81", "quadrupole_coupling_eQVzz/h_MHz": {"HSE06": 0.23, "DD-PBE0": 0.23, "r²SCAN": 0.27, "PBEsol": 0.35, "PBEsol on the mesh": 0.3}, "η_in_HSE06": 0.46}], "agreement_between_methods": {"about": "Each is against HSE06. The overlap is 1 − Σ|s − s′|/Σ(|s| + |s′|) over all atoms, and is 1 where their spins are the same. The counts and the mean are over the shells above that have a principal value of 5 MHz or more in HSE06, and the mean is of the changes' sizes, in the principal value whose axis lies nearest to that of HSE06's largest. DD-PBE0 has nearly HSE06's share of exact exchange in this host, so their agreement is little test.", "DD-PBE0": {"overlap_of_the_atoms'_spins": 1.0, "shells_with_the_same_sign_of_a": "6 of 6", "same_strongest_shell": true, "mean_change_in_the_largest_principal_value_percent": 1}, "r²SCAN": {"overlap_of_the_atoms'_spins": 0.95, "shells_with_the_same_sign_of_a": "6 of 6", "same_strongest_shell": true, "mean_change_in_the_largest_principal_value_percent": 10}, "PBEsol": {"overlap_of_the_atoms'_spins": 0.84, "shells_with_the_same_sign_of_a": "6 of 6", "same_strongest_shell": true, "mean_change_in_the_largest_principal_value_percent": 16}}, "host_crystal": {"space_group": "P6_3mc", "primitive_cell_Å": ["3.1071 0.0000 0.0000", "-1.5536 2.6908 0.0000", "0.0000 0.0000 4.9789"], "supercell_matrix": [[-4, 0, 0], [1, -2, 2], [2, 5, 0]], "nearest_image_Å": 12.4}, "run_times": ["a rough start in PBEsol or PBEsol+U, an HSE06 relaxation, and the couplings in HSE06 and then in the three other methods, and in PBEsol on a mesh, in VASP (160 atoms): 5,720 s on 16 vCPUs (Intel Xeon)."]}